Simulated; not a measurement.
{"material": "amorphous Ge₀.₇Zr₀.₃O₂ on monolayer WS₂", "family": "amorphous insulators on monolayer channels", "design": {"channel": "WS2", "host": "Ge", "guest": "Zr", "share": 0.3, "nitrogen": 0}, "what": "one periodic stack of amorphous Ge₀.₇Zr₀.₃O₂ and monolayer WS₂, with two interfaces", "formula": "W12Zr12Ge28H8O84S24", "method": "A stack is periodic, with one perfect trigonal prismatic sheet of 12 formula units between the two faces of a film of the insulator. The film was melted and quenched alone by the learned potential PET-MAD, with every mass set to 25 u, and four hydrogens on each face, which extra anions balance (two H₂O in an oxide). Restraints kept it within 21 Å, the anions apart, and each hydrogen on an anion near its face. That potential, with D3's dispersion, laid the sheet on the film and set the stack's height. Then r²SCAN+rVV10 relaxed its atoms for up to about eight steps at Γ, and r²SCAN at one other k-point lined up the sheet and the film's middle by the potentials at their atoms. The insulator's edges are medians over 6 cells of the glass alone, which PET-MAD quenched and r²SCAN relaxed. They are from PBE0 with 1/ε∞ of exact exchange, in one snapshot of PET-MAD's zero-point and 300 K vibrations. The sheet is cut from the 2H crystal, as r²SCAN+rVV10 relaxes that. Its edges are the free sheet's in HSE06, each moved as spin–orbit coupling moves r²SCAN's. The code is our DFT code, but for the crystal, the spin–orbit shifts and the glass's ε∞, which are VASP's.", "check_against_measurements": {"summary": "This method failed its check, against 20 barriers for holes by photoemission on MoS₂ and WS₂ of one or more layers. A change of insulator was 1.31 eV off (root mean square), where 0.5 was allowed and predicting no change gives 1.28. The values were 1.0 eV off, and the worst, one each of TiO₂ and ZnO, 2.5 eV. Three changes of channel on silica were 0.95 eV off, against 0.57. Six conduction edges by internal photoemission were from 0.4 eV too low to 1.4 eV too high. These figures are from before hydrogen was tethered to the anions in the melt. The channel's gap, which the barrier for electrons subtracts, is unchecked, as are the density, the permittivity and the bonds.", "properties": {}}, "caveats": ["The barriers rest on the dipoles of the film's faces, which the potential and the assumed amount of hydrogen set, and the standard errors leave that out. The potential feels no long-range field, and nothing keeps a film unpolarised. So a stack's barriers are for the film's middle, between faces whose own can differ by 2 eV. An insulator that is grown on a sheet may meet it quite differently, and its screening of the sheet's gap isn't included.", "A stack has a gap if r²SCAN gives it over 0.3 eV at its one k-point. The others are averaged in, and the mean is unsound if they are the majority.", "By our own rule, a cell is partly crystallised if its cations' strongest Bragg peak is over half a perfect crystal's. Glassy ones have 0.15 to 0.4 of it, and some lie between.", "The hybrid's gaps of these glasses can miss those of real films by about 2 eV either way. Silica's is 9.9 eV against a measured 8.9 (Afanas'ev and Stesmans, 2000).", "The quick quench leaves defects in some films, such as molecules of water, or silicon with under four anions."], "this_stack": {"electron_barrier_ev": 1.11, "hole_barrier_ev": 3.142, "r2scan_gap_at_one_k_point_ev": 2.486}, "mean_of_all_stacks": {"electron_barrier_ev": 0.662, "hole_barrier_ev": 3.59, "percent_with_a_gap": 100.0}, "partly_crystallised": false, "strongest_bragg_peak_of_the_cations": 0.197, "closest_pair_across_without_hydrogen": {"atoms": "S–O", "angstrom": 2.94}, "hydrogens_on_no_anion": 0, "quench_ps": 13.8, "structure_from_learned_potential": {"lattice_angstrom": [[10.97, 0.0, 0.0], [-5.485, 9.5, 0.0], [0.0, 0.0, 26.006]], "sites_fractional": [["W", 0.1558, 0.6738, 0.0535], ["S", 0.8215, 0.3396, 0.9931], ["S", 0.8222, 0.3417, 0.1126], ["W", 0.3209, 0.0053, 0.0532], ["S", 0.9895, 0.6739, 0.9931], ["S", 0.9884, 0.6736, 0.1133], ["W", 0.1554, 0.1737, 0.0532], ["S", 0.8216, 0.8401, 0.9932], ["S", 0.8219, 0.8405, 0.1133], ["W", 0.3221, 0.5071, 0.0538], ["S", 0.9884, 0.1735, 0.9932], ["S", 0.9889, 0.1743, 0.1127], ["W", 0.4885, 0.8404, 0.0536], ["S", 0.156, 0.5071, 0.9934], ["S", 0.1546, 0.5065, 0.1137], ["W", 0.4885, 0.3411, 0.0537], ["S", 0.1556, 0.007, 0.9933], ["S", 0.1552, 0.0073, 0.1133], ["W", 0.6552, 0.6732, 0.0534], ["S", 0.3224, 0.3406, 0.9936], ["S", 0.3214, 0.3398, 0.1137], ["W", 0.8218, 0.0069, 0.0533], ["S", 0.4887, 0.6735, 0.9936], ["S", 0.4894, 0.674, 0.1137], ["W", 0.6556, 0.1735, 0.0536], ["S", 0.3224, 0.8401, 0.9932], ["S", 0.3221, 0.8408, 0.1138], ["W", 0.8219, 0.5074, 0.0529], ["S", 0.4887, 0.1743, 0.9944], ["S", 0.4869, 0.1725, 0.1128], ["W", 0.9885, 0.8398, 0.0532], ["S", 0.6543, 0.5064, 0.9933], ["S", 0.6556, 0.507, 0.1135], ["W", 0.9888, 0.3408, 0.0531], ["S", 0.6551, 0.0071, 0.9934], ["S", 0.656, 0.0078, 0.1136], ["Ge", 0.867, 0.0983, 0.2476], ["O", 0.1993, 0.0449, 0.6552], ["O", 0.1885, 0.0773, 0.5464], ["Zr", 0.0454, 0.9598, 0.2765], ["O", 0.8744, 0.4027, 0.3282], ["O", 0.1911, 0.9151, 0.2414], ["O", 0.5182, 0.4237, 0.7782], ["O", 0.8911, 0.1383, 0.3138], ["Ge", 0.1175, 0.7155, 0.786], ["Ge", 0.4026, 0.1885, 0.6597], ["O", 0.96, 0.2451, 0.5059], ["Ge", 0.3742, 0.1903, 0.5347], ["O", 0.2203, 0.3143, 0.4543], ["O", 0.4276, 0.5663, 0.6096], ["O", 0.4294, 0.2269, 0.2864], ["Ge", 0.8012, 0.4482, 0.381], ["O", 0.2721, 0.4179, 0.8008], ["Zr", 0.3884, 0.057, 0.8193], ["O", 0.8535, 0.3201, 0.6013], ["O", 0.2675, 0.8874, 0.5895], ["O", 0.3297, 0.3033, 0.6603], ["Ge", 0.8918, 0.7384, 0.3496], ["Zr", 0.7642, 0.6255, 0.7763], ["Ge", 0.1387, 0.941, 0.5919], ["O", 0.1222, 0.6092, 0.6225], ["O", 0.9917, 0.3018, 0.3997], ["O", 0.4458, 0.1626, 0.5927], ["Zr", 0.5756, 0.8022, 0.5939], ["O", 0.9439, 0.5452, 0.4203], ["Zr", 0.1707, 0.6767, 0.5529], ["Ge", 0.0936, 0.1078, 0.6881], ["Zr", 0.2512, 0.673, 0.6848], ["Ge", 0.327, 0.1502, 0.3437], ["O", 0.6637, 0.8399, 0.6795], ["O", 0.4196, 0.3634, 0.5352], ["O", 0.1259, 0.5603, 0.7959], ["O", 0.7575, 0.5626, 0.3475], ["O", 0.6543, 0.1533, 0.3127], ["Zr", 0.3678, 0.5174, 0.5272], ["O", 0.3216, 0.5004, 0.3621], ["O", 0.3302, 0.9963, 0.3545], ["Ge", 0.8179, 0.8188, 0.6712], ["O", 0.2231, 0.4665, 0.6902], ["O", 0.6299, 0.9731, 0.77], ["O", 0.0466, 0.2004, 0.6462], ["O", 0.5674, 0.9833, 0.5743], ["O", 0.8951, 0.2366, 0.783], ["O", 0.4055, 0.7061, 0.7417], ["O", 0.8, 0.53, 0.5937], ["O", 0.307, 0.1806, 0.833], ["O", 0.163, 0.7654, 0.722], ["Ge", 0.6648, 0.6784, 0.4721], ["Ge", 0.5999, 0.9747, 0.299], ["Ge", 0.8505, 0.714, 0.576], ["Ge", 0.7281, 0.1502, 0.7558], ["O", 0.5931, 0.1864, 0.7821], ["O", 0.3849, 0.4823, 0.255], ["O", 0.938, 0.9629, 0.7101], ["O", 0.3785, 0.1825, 0.7395], ["O", 0.1939, 0.5296, 0.4714], ["O", 0.5845, 0.3324, 0.6766], ["Ge", 0.359, 0.4107, 0.4093], ["O", 0.6255, 0.2509, 0.213], ["O", 0.1756, 0.7672, 0.4738], ["O", 0.1819, 0.3804, 0.5742], ["O", 0.7174, 0.7197, 0.6137], ["O", 0.737, 0.6387, 0.8663], ["Ge", 0.444, 0.9772, 0.6161], ["Ge", 0.604, 0.193, 0.4606], ["Ge", 0.5746, 0.3173, 0.7449], ["O", 0.556, 0.871, 0.3526], ["O", 0.5754, 0.6865, 0.5282], ["O", 0.8758, 0.2427, 0.2139], ["Ge", 0.9679, 0.3149, 0.3346], ["Ge", 0.0749, 0.343, 0.4583], ["Zr", 0.0809, 0.3877, 0.756], ["O", 0.4282, 0.1293, 0.4808], ["O", 0.9656, 0.8566, 0.6213], ["O", 0.4733, 0.5421, 0.4514], ["O", 0.7343, 0.5716, 0.4546], ["O", 0.9794, 0.0453, 0.2231], ["Ge", 0.5875, 0.8925, 0.4204], ["O", 0.8339, 0.7698, 0.5137], ["O", 0.6549, 0.2978, 0.4055], ["O", 0.6881, 0.2909, 0.5156], ["O", 0.1508, 0.2134, 0.7453], ["O", 0.358, 0.6984, 0.5478], ["O", 0.8586, 0.8473, 0.3102], ["O", 0.4771, 0.0648, 0.8835], ["O", 0.3059, 0.6815, 0.2782], ["O", 0.4025, 0.2879, 0.3877], ["Ge", 0.8264, 0.4135, 0.5512], ["O", 0.4227, 0.8122, 0.6442], ["O", 0.6448, 0.0613, 0.4447], ["O", 0.1597, 0.1128, 0.3246], ["O", 0.9743, 0.5302, 0.5183], ["O", 0.995, 0.4667, 0.7071], ["O", 0.671, 0.7422, 0.7789], ["Zr", 0.9341, 0.1845, 0.5814], ["Ge", 0.2482, 0.6932, 0.4342], ["O", 0.1058, 0.3931, 0.2899], ["O", 0.8008, 0.9907, 0.5855], ["Zr", 0.9555, 0.6986, 0.4675], ["O", 0.6995, 0.8261, 0.4329], ["O", 0.9566, 0.6999, 0.8038], ["Ge", 0.3203, 0.2875, 0.7804], ["O", 0.0358, 0.7742, 0.5506], ["O", 0.6921, 0.958, 0.2472], ["Ge", 0.2855, 0.5214, 0.2972], ["O", 0.7495, 0.2136, 0.6935], ["O", 0.448, 0.9671, 0.2653], ["O", 0.2475, 0.8598, 0.8199], ["O", 0.4265, 0.7774, 0.4471], ["O", 0.4411, 0.0504, 0.6753], ["O", 0.0439, 0.7734, 0.3109], ["O", 0.7589, 0.4427, 0.7497], ["O", 0.9647, 0.816, 0.4082], ["Zr", 0.2489, 0.8157, 0.3097], ["Ge", 0.5844, 0.8093, 0.7422], ["Zr", 0.822, 0.4132, 0.6719], ["O", 0.2105, 0.6917, 0.3707], ["Ge", 0.5385, 0.1635, 0.2684], ["O", 0.8112, 0.6736, 0.7026], ["Ge", 0.2766, 0.4157, 0.6334], ["H", 0.7177, 0.2568, 0.212], ["H", 0.2555, 0.9623, 0.2136], ["H", 0.9637, 0.3269, 0.2224], ["H", 0.3998, 0.407, 0.2666], ["H", 0.5083, 0.1176, 0.915], ["H", 0.3474, 0.5152, 0.8002], ["H", 0.8276, 0.6806, 0.8833], ["H", 0.6975, 0.6979, 0.874]]}, "structure_after_r2scan": {"lattice_angstrom": [[10.97, 0.0, 0.0], [-5.485, 9.5, 0.0], [0.0, 0.0, 26.006]], "sites_fractional": [["W", 0.162, 0.721, 0.0479], ["S", 0.8285, 0.3877, 0.9876], ["S", 0.8284, 0.3873, 0.1083], ["W", 0.3282, 0.054, 0.047], ["S", 0.9951, 0.7208, 0.9875], ["S", 0.9953, 0.7214, 0.1083], ["W", 0.1626, 0.2212, 0.0471], ["S", 0.8284, 0.8876, 0.9875], ["S", 0.8285, 0.8876, 0.1082], ["W", 0.3285, 0.5544, 0.0478], ["S", 0.9952, 0.2212, 0.9872], ["S", 0.9972, 0.2212, 0.1075], ["W", 0.4952, 0.8877, 0.0478], ["S", 0.1619, 0.5545, 0.9875], ["S", 0.162, 0.5542, 0.1083], ["W", 0.495, 0.388, 0.0474], ["S", 0.1614, 0.0537, 0.9868], ["S", 0.1625, 0.0546, 0.1078], ["W", 0.6618, 0.7212, 0.048], ["S", 0.3289, 0.3886, 0.9869], ["S", 0.3285, 0.3874, 0.1079], ["W", 0.829, 0.0546, 0.0478], ["S", 0.4953, 0.7211, 0.9875], ["S", 0.495, 0.721, 0.1083], ["W", 0.6616, 0.2209, 0.0479], ["S", 0.3284, 0.8867, 0.9872], ["S", 0.3287, 0.8885, 0.1081], ["W", 0.8286, 0.5543, 0.0481], ["S", 0.4955, 0.2215, 0.9871], ["S", 0.4933, 0.2209, 0.1072], ["W", 0.9952, 0.8878, 0.0477], ["S", 0.6627, 0.5552, 0.9877], ["S", 0.6613, 0.554, 0.1082], ["W", 0.9954, 0.3876, 0.0478], ["S", 0.6622, 0.0543, 0.9877], ["S", 0.662, 0.0542, 0.1082], ["Ge", 0.854, 0.0737, 0.2475], ["O", 0.1977, 0.0351, 0.6593], ["O", 0.1818, 0.0642, 0.5502], ["Zr", 0.0348, 0.932, 0.2738], ["O", 0.8701, 0.3828, 0.3318], ["O", 0.1837, 0.887, 0.2423], ["O", 0.5449, 0.4328, 0.7678], ["O", 0.8782, 0.1135, 0.3138], ["Ge", 0.1124, 0.7213, 0.7921], ["Ge", 0.4095, 0.1713, 0.6633], ["O", 0.9582, 0.2206, 0.5087], ["Ge", 0.3676, 0.169, 0.5375], ["O", 0.2144, 0.2877, 0.4566], ["O", 0.4184, 0.5369, 0.6105], ["O", 0.4191, 0.2006, 0.2858], ["Ge", 0.7958, 0.4272, 0.3843], ["O", 0.3201, 0.4375, 0.8048], ["Zr", 0.4146, 0.0638, 0.8139], ["O", 0.8516, 0.3086, 0.6014], ["O", 0.2534, 0.8676, 0.5926], ["O", 0.3397, 0.2909, 0.6632], ["Ge", 0.8866, 0.7183, 0.3514], ["Zr", 0.7646, 0.6443, 0.7692], ["Ge", 0.1299, 0.9287, 0.5961], ["O", 0.0723, 0.5761, 0.6301], ["O", 0.9766, 0.2639, 0.4009], ["O", 0.4376, 0.1337, 0.5942], ["Zr", 0.5342, 0.7497, 0.5969], ["O", 0.9358, 0.5213, 0.4253], ["Zr", 0.1523, 0.6571, 0.5605], ["Ge", 0.1146, 0.1214, 0.6936], ["Zr", 0.2388, 0.6611, 0.6949], ["Ge", 0.3156, 0.1231, 0.3425], ["O", 0.6454, 0.8483, 0.6784], ["O", 0.4133, 0.3419, 0.5379], ["O", 0.1394, 0.5751, 0.8051], ["O", 0.752, 0.542, 0.3514], ["O", 0.6463, 0.1334, 0.3117], ["Zr", 0.3513, 0.4854, 0.5254], ["O", 0.301, 0.4696, 0.365], ["O", 0.3207, 0.9718, 0.356], ["Ge", 0.8229, 0.8733, 0.662], ["O", 0.2599, 0.4796, 0.6988], ["O", 0.6513, 0.9901, 0.7724], ["O", 0.0848, 0.2369, 0.6541], ["O", 0.5589, 0.9458, 0.5786], ["O", 0.9241, 0.2467, 0.7919], ["O", 0.4019, 0.7461, 0.7454], ["O", 0.786, 0.5199, 0.5944], ["O", 0.3551, 0.2013, 0.8343], ["O", 0.1379, 0.7495, 0.7256], ["Ge", 0.6538, 0.654, 0.4742], ["Ge", 0.5916, 0.953, 0.3012], ["Ge", 0.841, 0.7041, 0.5791], ["Ge", 0.763, 0.1676, 0.7595], ["O", 0.6358, 0.219, 0.7814], ["O", 0.3793, 0.4581, 0.2587], ["O", 0.9419, 0.0003, 0.7089], ["O", 0.4038, 0.1817, 0.74], ["O", 0.1831, 0.4975, 0.4694], ["O", 0.594, 0.308, 0.67], ["Ge", 0.3493, 0.3833, 0.4095], ["O", 0.6043, 0.2139, 0.2093], ["O", 0.1648, 0.7371, 0.48], ["O", 0.1759, 0.3679, 0.5766], ["O", 0.7134, 0.7318, 0.6115], ["O", 0.7123, 0.6103, 0.8587], ["Ge", 0.434, 0.9519, 0.6173], ["Ge", 0.5941, 0.1706, 0.463], ["Ge", 0.6094, 0.3299, 0.7368], ["O", 0.5435, 0.8516, 0.3559], ["O", 0.5544, 0.6576, 0.5279], ["O", 0.8545, 0.2126, 0.2128], ["Ge", 0.9575, 0.2885, 0.3357], ["Ge", 0.0656, 0.3125, 0.458], ["Zr", 0.1144, 0.4, 0.7716], ["O", 0.418, 0.1083, 0.4827], ["O", 0.9619, 0.8388, 0.6257], ["O", 0.4651, 0.514, 0.4512], ["O", 0.7258, 0.5467, 0.4596], ["O", 0.9683, 0.0231, 0.2233], ["Ge", 0.5736, 0.8673, 0.4235], ["O", 0.8209, 0.7512, 0.5151], ["O", 0.6486, 0.2747, 0.408], ["O", 0.6769, 0.2676, 0.5188], ["O", 0.1794, 0.22, 0.7525], ["O", 0.3295, 0.6582, 0.5494], ["O", 0.8526, 0.8255, 0.3113], ["O", 0.5083, 0.0675, 0.8772], ["O", 0.297, 0.6552, 0.2818], ["O", 0.3919, 0.2618, 0.3864], ["Ge", 0.8093, 0.3986, 0.554], ["O", 0.381, 0.7696, 0.6408], ["O", 0.6316, 0.0356, 0.449], ["O", 0.1483, 0.0835, 0.3227], ["O", 0.9642, 0.511, 0.5232], ["O", 0.0331, 0.4644, 0.7176], ["O", 0.633, 0.7247, 0.7819], ["Zr", 0.9595, 0.1999, 0.5862], ["Ge", 0.2347, 0.6654, 0.4379], ["O", 0.0951, 0.3659, 0.2909], ["O", 0.8571, 0.0075, 0.6094], ["Zr", 0.9467, 0.6792, 0.4709], ["O", 0.686, 0.8005, 0.4347], ["O", 0.9479, 0.6985, 0.8074], ["Ge", 0.3567, 0.2998, 0.7811], ["O", 0.0256, 0.7613, 0.5522], ["O", 0.6806, 0.9309, 0.2495], ["Ge", 0.2744, 0.4936, 0.2992], ["O", 0.7943, 0.2295, 0.6969], ["O", 0.4378, 0.9396, 0.2676], ["O", 0.2486, 0.8771, 0.8188], ["O", 0.414, 0.7507, 0.4508], ["O", 0.4373, 0.0234, 0.6774], ["O", 0.0353, 0.7487, 0.3126], ["O", 0.7862, 0.4778, 0.7326], ["O", 0.9574, 0.7932, 0.4106], ["Zr", 0.24, 0.7907, 0.3116], ["Ge", 0.583, 0.8215, 0.7435], ["Zr", 0.8801, 0.4305, 0.6715], ["O", 0.2007, 0.6721, 0.3745], ["Ge", 0.5264, 0.1356, 0.2669], ["O", 0.8075, 0.7325, 0.7046], ["Ge", 0.2693, 0.396, 0.6406], ["H", 0.696, 0.2192, 0.2067], ["H", 0.2459, 0.9262, 0.2133], ["H", 0.9433, 0.2991, 0.2177], ["H", 0.3878, 0.3773, 0.2682], ["H", 0.5785, 0.1422, 0.898], ["H", 0.4033, 0.5309, 0.8009], ["H", 0.7973, 0.6466, 0.879], ["H", 0.6565, 0.6481, 0.8726]]}, "definitions": "The barrier for holes is the channel's valence edge less the insulator's, and that for electrons is the insulator's conduction edge less the channel's. By our own rule, the glass's valence edge passes over one filled level for every 20 anions, which in oxides usually puts it 0.2 to 0.7 eV under the highest, and with nitrogen can put it further. Its conduction edge passes over up to as many empty levels that are spread over fewer than ten atoms.", "run_times": ["r²SCAN and HSE06 on the channel in our DFT code, 2 runs (3 to 12 atoms): 22 to 28 s each on 16 vCPUs (AMD EPYC, Intel Xeon).", "melt, quench and vibrations of the glass with PET-MAD, 6 runs (111 atoms): 2,036 to 2,471 s each on 4 vCPUs (AMD EPYC).", "r²SCAN relaxation of the glass in our DFT code, 6 runs (111 atoms): 193 to 718 s each on 16 vCPUs (AMD EPYC, Intel Xeon).", "levels of the glass in our DFT code, once with HSE06 and twice with dielectric-dependent PBE0, 6 runs (111 atoms): 294 to 1,999 s each on 16 vCPUs (AMD EPYC, Intel Xeon).", "melt and quench of the film with PET-MAD, 16 runs (132 atoms): 1,070 to 3,386 s each on 4 vCPUs (AMD EPYC, Intel Xeon).", "relaxation of the sheet on the film with PET-MAD and D3, 16 runs (168 atoms): 428 to 633 s each on 4 vCPUs (AMD EPYC).", "r²SCAN+rVV10 relaxation of the stack in our DFT code, 16 runs (168 atoms): 68 to 297 s each on 16 vCPUs (AMD EPYC, Intel Xeon)."]}